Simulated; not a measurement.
{"formula": "Rb3Ce3PuS8", "space_group": "R-3m", "property": "Bader charges", "method": {"name": "r²SCAN+rVV10, with Bader's analysis of the density", "program": "our DFT code", "known_error": "In our tests on over 100 crystals, our DFT code's and VASP's mean charges of an element differed by 0.01 e in the median, and by about 0.3 e at most, in perchlorates, where our DFT code's match a calculation with all the electrons."}, "notes": ["A Bader charge is not an oxidation state: in a salt it's usually smaller, and in an alloy it also counts how the atoms share the space.", "Our own script averages the atoms' charges, and gives any maximum of the density on a bond between two like atoms of a non-metal or metalloid to those atoms.", "Electrons between the atoms, as in an electride, count as an atom's unless the density has a maximum there.", "The values leave out spin–orbit coupling.", "The remaining notes are on the crystal's structure and ground state.", "r²SCAN leaves the 4f electron of trivalent Ce at the Fermi level, which can make an insulator a metal. A partly filled 4f shell has several states in r²SCAN, and a calculation can end in one that is up to 0.1 eV per atom above the lowest.", "A partly filled 5f shell has several states in r²SCAN, and a calculation can end in one that is up to 0.1 eV per atom above the lowest, with another gap and another ranking of the magnetic orders.", "r²SCAN+rVV10 can give a metal moments that are too large, or that the real one lacks, and can choose the wrong order."], "caution": "The crystal's structure or ground state is in some doubt; see the notes after the results.", "values": {"mean_charges_e": {"Rb": 0.81, "Ce": 1.93, "Pu": 1.89, "S": -1.27}, "mean_basin_volumes_Å3": {"Rb": 28.7, "Ce": 20.1, "Pu": 20.1, "S": 34.5}}, "structure": {"cell": {"a": 8.329, "c": 22.984}, "sites": [["Rb", "9d", 0.5, 0, 0.5], ["Ce", "9e", 0.5, 0, 0], ["Pu", "3a", 0, 0, 0], ["S", "6c", 0, 0, 0.2676], ["S", "18h", 0.1638, 0.8362, 0.0632]], "relaxed_in": "r²SCAN+rVV10", "starting_structure": "a calculated one from the Alexandria database"}, "ground_state": {"method": "r²SCAN+rVV10", "program": "our DFT code", "energy_above_hull_meV_per_atom": 13, "magnetic_order": "ferromagnetic", "kind_of_order_is_decided_in_this_method": false}, "notes_on_the_results": {"notes": ["The basins leave out 4% of the cell, where the density is under 0.001 electrons per bohr³.", "The remaining notes are on the crystal's structure and ground state.", "The ground state's moments on plutonium are the spins alone, without the orbital moments that spin–orbit coupling brings. The real moments on plutonium, and their order, may be quite different, or they may vanish.", "The magnetic order is undecided, since the lowest states are too close to rank with confidence.", "The ground state's Fermi level lies less than 0.1 eV below a gap of about 0.5 eV, with 1 hole between them for every 15 atoms. r²SCAN puts the filled 5f levels of plutonium too high and the empty ones too low, which can close a gap, and then makes its magnetic order unreliable.", "A further run with spin–orbit coupling ended with markedly other moments than the ground state's, which may or may not be the coupling's doing."]}, "run_times": {"this_property": ["Our DFT code, r²SCAN+rVV10 single point with Bader charges (15 atoms, 192 k-points, spin-polarised): 18 min on 16 vCPUs (Intel Xeon)."]}}